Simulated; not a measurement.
{"formula": "Y2Mg", "space_group": "Cmcm", "property": "relaxed structure and formation energy", "method": {"name": "r²SCAN", "program": "dft", "known_error": "On alloys and other crystals with few anions or none in our tests, it missed measured formation enthalpies by 0.05 eV per atom and volumes by 1.5% on average. Its competing phases and elements may have used one too. Put on one zero, their energies agreed within 0.13 meV per atom in nine of ten, but about one magnetic run in fifty ended in another state."}, "notes": ["A learned potential took the relaxation's first steps, and DFT finished it. No distortion of lower symmetry was looked for, except any that an order of spins or orbitals brings, so the crystal may be unstable against one.", "The hull is built from a list of measured and predicted phases of these elements, in the same method. Most of those were relaxed by a learned potential and then loosely by DFT, which in a few left the potential's cell as it was.", "In our tests the cohesive energies of 22 transition metals missed by 0.4 eV per atom on average, and a compound carries its elements' errors in proportion.", "The states at the Fermi level are averaged over about 0.1 eV.", "A label such as Y1 counts that element's sites, in the structure's order.", "The formation energy is relative to hcp Y (ferromagnetic in r²SCAN, unlike the real metal; the moments lower it by about 40 meV per atom) and hcp Mg.", "The relaxed crystal is itself among the listed phases, one from the Materials Project."], "values": {"formation_energy_eV_per_atom": -0.067, "energy_above_hull_meV_per_atom": 8, "cohesive_energy_eV_per_atom": 3.38, "band_gap_eV": 0.0, "states_at_fermi_level_per_eV_per_atom": 1.0, "unenhanced_sommerfeld_coefficient_mJ_per_K2_per_mol_of_atoms": 2.36, "density_g_per_cm3": 3.8, "volume_Å3_per_atom": 29.47, "magnetic_order": "none", "dimensions_of_bonding": 3, "is_polar": false, "nearest_neighbours_Å": {"Y–Mg": 3.29}, "neighbours": {"Y1": "6 Mg (2 at 3.29 and 4 at 3.34 Å) and 6 Y (2 at 3.63, 2 at 3.68 and 2 at 3.77 Å)", "Y2": "2 Mg at 3.30 Å and 10 Y at 3.41 to 3.77 Å [anticuboctahedron]", "Mg": "8 Y (2 at 3.29, 2 at 3.30 and 4 at 3.34 Å) and 2 Mg at 3.62 Å"}, "lowest_mixture_of_other_formulas": [{"formula": "YMg", "space_group": "Pm-3m", "share_of_atoms": 0.667, "formation_energy_eV_per_atom": -0.112, "structure_is_from": "the Materials Project"}, {"formula": "Y", "share_of_atoms": 0.333}], "energy_above_that_mixture_meV_per_atom": 8}, "structure": {"cell": {"a": 3.767, "b": 17.163, "c": 5.47}, "sites": [["Y", "4c", 0, 0.0881, 0.25], ["Y", "4c", 0, 0.7726, 0.25], ["Mg", "4c", 0, 0.4308, 0.25]], "relaxed_in": "r²SCAN", "before_relaxation": {"source": "a calculated one from the Alexandria database", "space_group": "Cmcm", "cell": {"a": 3.725, "b": 17.168, "c": 5.483}, "sites": [["Y", "4c", 0, 0.0907, 0.25], ["Y", "4c", 0, 0.7736, 0.25], ["Mg", "4c", 0, 0.4332, 0.25]]}}, "notes_on_the_results": {"notes": ["Only estimates put some other structures of this formula higher, so one may still be lower. They rest on stored DFT results in the DFT code's r²SCAN. The nearest is in space group I4/mmm, and is estimated to lie about 5 meV per atom higher.", "No lower state came from starting with parallel or opposed spins."]}, "run_times": {"relaxation_and_ground_state": ["The learned potential PET-MAD, first guess at the structure, which DFT may not use (6 atoms): 13 s on 4 vCPUs (Intel Xeon).", "r²SCAN single point, 12 runs (6 atoms): from 6 s (240 k-points, light settings) to 41 s (240 k-points, spin-polarised, light settings) on 4 vCPUs (AMD EPYC), summing to 4.9 min.", "r²SCAN single point, 4 runs (12 atoms, 120 k-points, spin-polarised, light settings): 8 to 13 s each on 16 vCPUs (AMD EPYC), summing to 44 s.", "r²SCAN relaxation (6 atoms, 240 k-points, 6 steps): 10 s on 16 vCPUs (AMD EPYC).", "r²SCAN single point with band energies (6 atoms, 288 k-points, bands at 236 k-points): 8 s on 16 vCPUs (AMD EPYC).", "Together these used 37 vCPU-minutes."]}}